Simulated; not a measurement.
{"formula": "SrCaPd2", "space_group": "Amm2", "property": "Bader charges", "method": {"name": "r²SCAN, with Bader's analysis of the density", "program": "our DFT code", "known_error": "In our tests on over 100 crystals, our DFT code's and VASP's mean charges of an element differed by 0.01 e in the median, and by about 0.3 e at most, in perchlorates, where our DFT code's match a calculation with all the electrons."}, "notes": ["A Bader charge is not an oxidation state: in a salt it's usually smaller, and in an alloy it also counts how the atoms share the space.", "Our own script averages the atoms' charges, and gives any maximum of the density on a bond between two like atoms of a non-metal or metalloid to those atoms.", "Electrons between the atoms, as in an electride, count as an atom's unless the density has a maximum there."], "structure": {"cell": {"a": 4.449, "b": 4.091, "c": 11.081}, "sites": [["Sr", "2a", 0, 0, 0], ["Ca", "2b", 0.5, 0, 0.2781], ["Pd", "2a", 0, 0, 0.7193], ["Pd", "2b", 0.5, 0, 0.5728]], "relaxed_in": "r²SCAN", "starting_structure": "a calculated one from the Alexandria database"}, "values": {"mean_charges_e": {"Sr": 1.29, "Ca": 1.35, "Pd": -1.32}, "mean_basin_volumes_Å3": {"Sr": 20.0, "Ca": 15.4, "Pd": 32.7}}, "ground_state": {"method": "r²SCAN", "program": "our DFT code", "energy_above_hull_meV_per_atom": 16, "magnetic_order": "none"}, "run_times": {"this_property": ["Our DFT code, r²SCAN single point with Bader charges (4 atoms, 2,112 k-points): 48 s on 4 vCPUs (AMD EPYC)."]}}